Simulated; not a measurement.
{"formula": "CeCr2Al20", "space_group": "Fd-3m", "property": "surface energy and work function", "of": {"face": "(1 1 1)", "terminations": ["Ce, with 3 Al at 0.57 Å beneath it as cut", "3 Al, with 3 Al at 0.25 Å and 6 Al at 0.97 Å beneath it as cut"]}, "method": {"name": "r²SCAN on a slab", "program": "dft", "known_error": "In our r²SCAN tests on four faces of Fe and Ni, work functions were 0.25 to 1.0 eV too low, and Fe's mean surface energy matched measurement; other magnets' are untested."}, "notes": ["The slab was started in the crystal's magnetic order, and no other was tried at the face.", "Its f electrons can settle in other orbitals than the crystal's, which isn't checked directly. In our tests that moved a metal's surface energy by about 0.1 J/m², and made an oxide's far too high.", "The surface stress is rough: in our test on one face of a metal, it went from 0.8 to 1.9 N/m with the mesh and the thickness.", "The moments are sizes, for each element's outermost atoms, however deep those lie. Each is within a sphere whose radius is about 0.4 of its atom's shortest bond, so a change in that bond at the face changes the value by that alone.", "The cut breaks 33.5 Al–Al (2.71 to 3.08 Å), 11.2 Ce–Al (3.11 to 3.19 Å) and 3.4 Cr–Al (2.55 Å) bonds per nm², for the two new faces together.", "The slab's two sides differ, so its energy and stress are their means, and any pair of numbers is in the order of the terminations.", "The slab is bare and stoichiometric. A learned potential (PET-OMat) chose its cut and starting positions, from which r²SCAN relaxed it, with its middle held. A reconstruction may have been missed, and no other thickness was tried.", "The remaining notes are on the crystal's structure and ground state.", "r²SCAN leaves the 4f electron of trivalent Ce at the Fermi level, which can make an insulator a metal. A partly filled 4f shell has several states in r²SCAN, and a calculation can end in one that is up to 0.1 eV per atom above the lowest.", "r²SCAN can give a metal moments that are too large, or that the real one lacks, and can choose the wrong order."], "caution": "Some of these results are doubtful; see the notes after them.", "structure": {"origin_choice": 2, "cell": {"a": 14.375}, "sites": [["Ce", "8a", 0.125, 0.125, 0.125], ["Cr", "16d", 0.5, 0.5, 0.5], ["Al", "16c", 0, 0, 0], ["Al", "48f", 0.4894, 0.125, 0.125], ["Al", "96g", 0.0584, 0.0584, 0.3263]], "relaxed_in": "r²SCAN", "starting_structure": "a measured one from the Crystallography Open Database", "slab": {"atoms": 92, "thickness_A": 16.6, "surface_cell": {"a": 10.16, "b": 10.16, "gamma": 120.0}}}, "values": {"mean_surface_energy_J_per_m2": 1.08, "work_function_eV": [3.67, 4.39], "mean_tensile_surface_stress_averaged_over_directions_N_per_m": 2.0, "outer_atoms_move_out_from_slab_middle_A": [{"Ce": -0.09}, {"Al": -0.01}], "moment_within_spheres_of_topmost_atoms_μB": [{"Cr": 3.04}, {"Cr": 1.65}], "their_moment_within_spheres_in_the_crystal_μB": [{"Cr": 1.78}, {"Cr": 1.78}]}, "ground_state": {"method": "r²SCAN", "program": "dft", "energy_above_hull_meV_per_atom": 0, "magnetic_order": "ferromagnetic"}, "notes_on_the_results": {"notes": ["Those differ slightly, which adds to the error of any difference between the runs, and can by itself fail a check."]}, "run_times": {"this_property": ["The learned potential PET-OMat, first guess at the structure, which DFT may not use (46 atoms): 9 s on 4 vCPUs (Intel Xeon).", "The learned potential PET-OMat, screening and relaxations of candidate slabs, 4 runs: from 56 s (at most 96 atoms, 1 face) to 4.2 min (at most 200 atoms, 4 faces) on 16 vCPUs, summing to 7.9 min.", "r²SCAN relaxation in a fixed cell, 4 runs (92 atoms, spin-polarised, cell with vacuum): from 3.0 min (16 k-points, 5 steps) to 6.8 min (12 k-points, 6 steps) on 16 vCPUs, summing to 17 min.", "r²SCAN single point, 7 runs (spin-polarised): from 1.9 min (46 atoms, 288 k-points) to 9.6 min (46 atoms, 312 k-points) on 16 vCPUs, summing to 38 min.", "r²SCAN relaxation in a fixed cell, 2 runs (92 atoms, 16 k-points, spin-polarised, cell with vacuum, 5 steps): 22 to 82 min each on 16 vCPUs (Intel Xeon).", "r²SCAN single point, with its SCF unconverged (92 atoms, 36 k-points, spin-polarised, cell with vacuum): 64 min on 16 vCPUs (Intel Xeon).", "r²SCAN single point (92 atoms, 36 k-points, spin-polarised, cell with vacuum): 55 min on 32 vCPUs (Intel Xeon).", "r²SCAN single point (92 atoms, 36 k-points, spin-polarised, cell with vacuum): 83 min on 16 vCPUs (AMD EPYC).", "Together these used 113 vCPU-hours.", "These runs were for 6 cuts of its faces together."]}}